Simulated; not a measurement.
{"formula": "PtAu5", "space_group": "Cmmm", "property": "orbital make-up of the electronic states", "method": {"name": "r²SCAN, with Löwdin's projections of the states", "program": "our DFT code", "known_error": "In our tests on 61 crystals, our DFT code and VASP agreed within 0.05 eV on a centre and 1 point on a share nine times in ten, but another choice of orbitals often changes a share by 10 to 60% of itself, and typically moves a centre by 0.1 eV, or by 0.3 for an early metal's d and 0.7 for a metal's p."}, "notes": ["Our DFT code projects the states on free atoms' orbitals, made orthogonal by Löwdin's method, and our own script averages over energy, so counts and shares are approximate.", "A shell's centre is the mean energy of the middle 80% of its filled states, over all its element's atoms, and its marks are the means around their 10% and 90% points. Its count includes its share of the bonds, so a formally empty shell has one too.", "Energies are from the Fermi level, and states are counted down to −12 eV. A shell may have gaps between its marks, so its centre is a mean and needn't be a level. Weight in a distant band can pull a mark far out, and the centre too.", "Densities of states are of both spins, and are converged to about 5%, except beside narrow peaks and in dips. Those at the Fermi level are averaged over about 0.1 eV, so beside a steep edge they take in its tail.", "These states are calculated without spin–orbit coupling, which would split Au 5d and Pt 5d."], "caution": "Some of these results are doubtful; see the notes after them.", "values": {"filled_shells": {"Pt 5d": {"electrons_per_atom": 9.2, "centre_eV": -2.38, "lower_mark_eV": -5.5, "upper_mark_eV": -0.9}, "Au 5d": {"electrons_per_atom": 9.7, "centre_eV": -4.27, "lower_mark_eV": -6.3, "upper_mark_eV": -2.1}}, "states_at_the_fermi_level_per_eV_per_atom": 0.3, "mean_states_per_eV_per_atom_in_ranges_from_the_fermi_level": {"−1.5 to 0 eV": 0.68, "−0.3 to 0 eV": 0.31, "0 to 0.3 eV": 0.3, "0 to 1.5 eV": 0.28}, "shares_at_the_fermi_level_percent": {"Au 5d": 26, "Pt 5d": 25, "the rest": 50}, "states_at_the_fermi_level_per_eV_per_atom_of_its_element": {"Pt 5d": 0.45, "Au 5d": 0.093}}, "structure": {"cell": {"a": 4.893, "b": 8.666, "c": 4.884}, "sites": [["Pt", "2a", 0, 0, 0], ["Au", "2c", 0.5, 0, 0.5], ["Au", "4i", 0, 0.3328, 0], ["Au", "4j", 0, 0.1645, 0.5]], "relaxed_in": "r²SCAN", "starting_structure": "a calculated one from the Alexandria database"}, "ground_state": {"method": "r²SCAN", "program": "our DFT code", "energy_above_hull_meV_per_atom": 30, "magnetic_order": "none"}, "notes_on_the_results": {"notes": ["Within 1.5 eV of the Fermi level the density of states, per eV and atom and averaged over about 0.1 eV, is highest (1.27) at the lower end of that range. Within 1.5 eV of the Fermi level it is lowest (0.27) at the upper end of that range.", "The rest of the states lies in shells that aren't named, such as most elements' outer s, or in no orbital, as between the atoms. At the Fermi level it is so large that the named shells are a poor description. Most metals' empty p shells aren't projected on, so their neighbours' counts and shares take in part of that weight.", "The remaining notes are on the crystal's structure and ground state.", "Another structure of this formula, one from Alexandria in space group Cmmm too but with its atoms arranged differently, lies 16 meV per atom below the crystal."]}, "run_times": {"this_property": ["Our DFT code, r²SCAN single point with density of states (6 atoms, 448 k-points, 3,584-point k-mesh for the density of states): 13 s on 16 vCPUs (AMD EPYC)."]}}